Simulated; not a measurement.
{"formula": "C12H10ClF3O3", "space_group": "P-1", "property": "orbital make-up of the electronic states", "method": {"name": "r²SCAN+rVV10, with Löwdin's projections of the states", "program": "our DFT code", "known_error": "In our tests on 61 crystals, our DFT code and VASP agreed within 0.05 eV on a centre and 1 point on a share nine times in ten, but another choice of orbitals often changes a share by 10 to 60% of itself, and typically moves a centre by 0.1 eV, or by 0.3 for an early metal's d and 0.7 for a metal's p."}, "notes": ["Our DFT code projects the states on free atoms' orbitals, made orthogonal by Löwdin's method, and our own script averages over energy, so counts and shares are approximate.", "A shell's centre is the mean energy of the middle 80% of its filled states, over all its element's atoms, and its marks are the means around their 10% and 90% points. Its count includes its share of the bonds, so a formally empty shell has one too.", "What a shell has below the lowest energy that is counted, as in the 2s bands of N, O and F, is left out, so its count can be short.", "Energies are from the valence-band top, and states are counted down to −12 eV. A shell may have gaps between its marks, so its centre is a mean and needn't be a level. Weight in a distant band can pull a mark far out, and the centre too.", "The shares of the highest filled and the lowest empty state are means over any states that are degenerate with them. Those within 0.3 eV can differ, since a flatter band nearby can outweigh that state.", "The rest of the states lies in shells that aren't named, such as most elements' outer s, or in no orbital, as between the atoms.", "The remaining notes are on the crystal's structure and ground state.", "In a crystal of molecules, the gap in r²SCAN+rVV10 was typically 35 to 45% narrower than by G₀W₀ in our tests."], "structure": {"cell": {"a": 8.101, "b": 8.63, "c": 9.579, "alpha": 76.29, "beta": 67.58, "gamma": 81.46}, "sites": [["C", "2i", 0.1034, 0.189, 0.0782], ["C", "2i", 0.146, 0.3354, 0.2546], ["C", "2i", 0.1512, 0.1971, 0.2127], ["C", "2i", 0.1627, 0.2531, 0.5198], ["C", "2i", 0.1848, 0.3646, 0.3819], ["C", "2i", 0.1958, 0.2931, 0.6375], ["C", "2i", 0.2382, 0.5156, 0.3695], ["C", "2i", 0.2527, 0.4426, 0.6232], ["C", "2i", 0.2733, 0.5561, 0.4881], ["C", "2i", 0.3527, 0.7513, 0.5842], ["C", "2i", 0.394, 0.7713, 0.9879], ["C", "2i", 0.4094, 0.6453, 0.1198], ["H", "2i", 0.11, 0.4406, 0.1813], ["H", "2i", 0.1139, 0.138, 0.5358], ["H", "2i", 0.177, 0.2064, 0.7435], ["H", "2i", 0.2308, 0.7424, 0.6866], ["H", "2i", 0.2823, 0.4686, 0.716], ["H", "2i", 0.2554, 0.8111, 1.0045], ["H", "2i", 0.4665, 0.8728, -0.0226], ["H", "2i", 0.3877, 0.8751, 0.5422], ["H", "2i", 0.4613, 0.6768, 0.6123], ["H", "2i", 0.4577, 0.7236, 0.8827], ["O", "2i", 0.2482, 0.6315, 0.2393], ["O", "2i", 0.324, 0.7057, 0.4616], ["O", "2i", 0.4578, 0.4357, 0.8747], ["Cl", "2i", 0.2192, 0.0109, 0.2945], ["F", "2i", 0.0426, 0.3306, 0.0159], ["F", "2i", 0.0257, 0.9141, 0.8802], ["F", "2i", 0.2444, 0.1357, 0.9656]], "relaxed_in": "r²SCAN+rVV10", "starting_structure": "a measured one from the Crystallography Open Database"}, "values": {"filled_shells": {"C 2p": {"electrons_per_atom": 2.6, "centre_eV": -5.22, "lower_mark_eV": -9.5, "upper_mark_eV": -1.2}, "H 1s": {"electrons_per_atom": 0.7, "centre_eV": -5.33, "lower_mark_eV": -9.0, "upper_mark_eV": -3.0}, "O 2p": {"electrons_per_atom": 4.3, "centre_eV": -4.32, "lower_mark_eV": -8.2, "upper_mark_eV": -1.2}, "Cl 3p": {"electrons_per_atom": 5.0, "centre_eV": -3.55, "lower_mark_eV": -7.1, "upper_mark_eV": -1.7}, "F 2p": {"electrons_per_atom": 5.1, "centre_eV": -6.38, "lower_mark_eV": -9.9, "upper_mark_eV": -4.6}}, "shares_within_0.3_eV_of_the_valence_band_top_percent": {"C 2p": 68, "O 2p": 26, "H 1s": 3, "Cl 3p": 1, "the rest": 2}, "shares_within_0.3_eV_of_the_conduction_band_bottom_percent": {"C 2p": 87, "Cl 3p": 3, "F 2p": 3, "O 2p": 1, "the rest": 5}, "shares_of_the_highest_filled_state_percent": {"C 2p": 73, "O 2p": 22, "H 1s": 2, "Cl 3p": 1, "the rest": 1}, "shares_of_the_lowest_empty_state_percent": {"C 2p": 87, "Cl 3p": 3, "F 2p": 3, "O 2p": 1, "the rest": 5}}, "ground_state": {"method": "r²SCAN+rVV10", "program": "our DFT code", "energy_above_hull_meV_per_atom": 296, "magnetic_order": "none"}, "notes_on_the_results": {"notes": ["The remaining notes are on the crystal's structure and ground state.", "Its volume ends 10% smaller than in the measured structure from which it began. The calculation leaves out thermal and zero-point expansion."]}, "run_times": {"this_property": ["Our DFT code, r²SCAN+rVV10 single point with density of states (58 atoms, 36 k-points, 392-point k-mesh for the density of states): 2.4 min on 16 vCPUs (AMD EPYC)."]}}